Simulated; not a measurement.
{"material": "amorphous SiO₂/largely crystalline HfO₂ with an oxide layer of 75% V and 25% Ge", "family": "dipole layers between amorphous silica and largely crystalline hafnia", "design": {"dopant": "Ge", "codopant": "V", "share": 75}, "added_cations_1e14_per_cm2": {"Ge": 1.81, "V": 5.44}, "method": "Learned potentials made this structure. NEP89 quenched the two films, and PET-MAD relaxed them, and then, with every mass set to 25 u, melted the middle of the stack at 5000 K, held it at 3200 K for 4.5 ps, cooled it to 1400 K in 9 ps and then to 100 K, and relaxed it. r²SCAN at 500 eV (PAW, Γ point, dipole correction) then relaxed it for up to 12 steps, towards 0.12 eV/Å. Atoms tagged 0 stayed where the potentials put them, and those tagged 2 moved as one body. The undoped stacks' and crystalline oxides' values were calculated beforehand in the DFT code, with the same PAW files. A threshold shift is the vacuum step of a blank, which is the same stack with a layer of HfO₂, less this stack's.", "check_against_measurements": "This method missed its check: for six elements, differences between mean shifts were 0.32 V off, where 0.25 was allowed and predicting no change gives 0.44. That supports a large change's direction, and not its size. The other quantities are unchecked. No measured shift was compared for Ge. No measured shift was compared for V.", "limits": "There is no silicon channel, gate metal or fixed charge, and the layer was put at the interface by hand. The potentials have no explicit long-range electrostatics. PET-MAD's energies favour large dipoles more than r²SCAN's do, so it probably exaggerates differences between layers. The slab's free faces can set its gap. The melt's height is fixed by an assumed volume for each oxide, which the added thickness mostly repeats.", "note": "This is one small glass. Its step scatters from glass to glass by 0.6 to 1.2 V, depending on the layer, so only the mean of many is a prediction. A state's shares are as the DFT code divides it among the atoms, and another division would give other shares.", "zero_of_the_shifts": "The blank only adds HfO₂ to HfO₂, which should shift nothing, yet its vacuum step lies 0.26 ± 0.05 V from that of the stack with no layer, for an unknown cause. So the zero of these shifts is unsure by about that much, and those from the blank were mostly more negative than the measured ones.", "threshold_shift_of_all_cells_V": {"mean": -0.283, "standard_error": 0.065, "cells": 126, "mean_from_the_stack_with_no_layer": -0.012}, "r2SCAN": {"vacuum_step_hafnia_less_silica_eV": -1.28, "slab_gap_eV": 2.088, "highest_filled_state_shares": {"Si": 0.0, "O": 0.95, "Hf": 0.05, "Ge": 0.0, "V": 0.0}, "lowest_empty_state_shares": {"Si": 0.0, "O": 0.22, "Hf": 0.03, "Ge": 0.0, "V": 0.75}, "threshold_shift_V": -0.561, "largest_force_left_eV_per_angstrom": 0.083, "dopants": {"Ge": {"effective_coordination_number": 3.97, "oxygen_bond_angstrom": 1.757, "share_of_its_oxygens_on_Si": 0.43, "share_of_its_oxygens_on_Hf": 0.29}, "V": {"effective_coordination_number": 4.05, "oxygen_bond_angstrom": 1.75, "share_of_its_oxygens_on_Si": 0.12, "share_of_its_oxygens_on_Hf": 0.72}}, "Si_O_Si_bridges": 45, "oxygens_on_one_Si": 6, "O_O_bonds": 0}, "structure_from_the_learned_potentials": {"cell_angstrom": [10.5, 10.5, 30.0], "elements": "Si O O O O Si Si O O O Si O Si O O Si Si O Si Si O O O O O O O Si O O Si O O O O O O O Si O Si Si O O Si O Si O O O O Si O O O O Si O O O Si O O Si O O Si O O Si Si Si O O O O Hf O O Hf Hf O O O O O Hf O O O O O Hf O O O Hf O O O O O O Hf O O Hf Hf Hf O O O O O Hf O O Hf Hf Hf O O Hf O O Hf O O O O Hf Hf O O Hf O Hf O Hf Hf O Hf Hf O O Ge O O O V V O O O O O O O O O V V V Ge O O V O O O O", "tags": "111110100100100011010101010011010011110010011010100100100001111001011011112111211211121112121122212211112122121221111112222221212122112222122222111111111111111111111111111", "positions_angstrom": [[8.238, 1.507, 14.157], [9.696, 7.613, 13.06], [2.981, 0.386, 11.719], [8.987, 9.461, 11.086], [5.734, 4.307, 13.236], [1.683, 9.349, 5.988], [9.54, 6.013, 9.549], [3.358, 4.165, 8.584], [4.925, 0.256, 5.746], [9.136, 6.713, 10.894], [9.61, 0.079, 6.173], [5.833, 0.377, 8.213], [3.374, 1.958, 11.596], [0.012, 7.313, 8.865], [5.95, 8.423, 5.417], [5.747, 9.278, 8.483], [8.7, 2.93, 9.949], [2.355, 3.196, 12.008], [7.364, 8.308, 6.261], [5.336, 0.6, 13.378], [2.105, 6.207, 7.832], [0.311, 4.99, 12.542], [8.967, 1.576, 5.995], [8.372, 3.018, 13.646], [4.511, 8.769, 7.537], [5.613, 8.823, 9.996], [7.072, 8.589, 7.844], [4.584, 9.181, 5.943], [9.441, 1.663, 10.748], [4.596, 10.238, 14.559], [1.116, 0.447, 8.294], [4.577, 1.904, 12.72], [8.209, 4.13, 6.685], [3.106, 8.949, 5.265], [0.809, 2.276, 15.58], [2.755, 5.88, 12.365], [7.502, 3.461, 10.986], [5.726, 10.135, 12.161], [8.014, 2.541, 6.917], [8.266, 6.064, 8.585], [8.755, 8.007, 11.78], [0.682, 6.831, 7.46], [0.907, 7.991, 6.382], [9.023, 0.526, 13.191], [5.807, 8.649, 11.587], [1.533, 2.036, 8.279], [9.609, 0.338, 11.71], [8.243, 2.182, 8.489], [1.54, 5.04, 10.242], [2.145, 10.183, 7.3], [6.48, 2.259, 6.509], [1.818, 9.909, 11.21], [10.131, 0.107, 7.73], [10.202, 5.732, 6.804], [7.053, 4.23, 17.516], [7.892, 6.78, 6.092], [8.597, 5.654, 7.036], [3.987, 2.076, 7.319], [8.492, 9.428, 5.853], [9.62, 4.31, 9.707], [1.739, 4.709, 11.845], [3.618, 6.53, 9.978], [8.679, 1.509, 15.728], [5.31, 1.259, 6.95], [0.48, 10.253, 5.294], [3.627, 2.1, 9.993], [3.064, 2.584, 8.517], [1.366, 10.257, 9.708], [2.211, 8.35, 11.369], [2.675, 5.5, 9.152], [3.292, 7.13, 11.468], [9.785, 5.982, 13.352], [1.066, 2.73, 17.888], [10.313, 5.895, 14.879], [1.922, 9.323, 22.921], [8.134, 6.499, 16.462], [7.066, 2.193, 16.973], [5.2, 10.069, 19.398], [8.92, 9.323, 22.919], [5.499, 1.302, 20.576], [1.975, 6.948, 20.56], [3.672, 8.996, 24.734], [3.781, 8.109, 20.423], [2.293, 3.305, 20.172], [0.217, 0.138, 21.028], [1.918, 1.35, 22.719], [0.352, 4.25, 19.322], [10.465, 2.575, 20.431], [0.276, 5.428, 21.057], [5.421, 4.071, 22.919], [7.136, 0.08, 21.054], [8.922, 4.074, 22.923], [5.366, 6.78, 20.547], [5.117, 5.569, 15.733], [3.671, 1.304, 24.674], [0.17, 6.556, 24.684], [3.673, 10.435, 23.203], [6.973, 5.414, 21.064], [7.171, 6.554, 24.679], [1.922, 4.074, 22.918], [0.068, 7.836, 20.497], [7.405, 2.591, 20.894], [3.632, 0.561, 21.159], [7.112, 9.14, 19.433], [0.174, 3.745, 24.733], [8.838, 4.846, 19.525], [5.421, 7.85, 24.309], [0.17, 10.437, 23.204], [6.88, 3.981, 19.558], [7.17, 3.745, 24.735], [6.711, 1.042, 14.06], [0.17, 8.998, 24.732], [8.919, 1.351, 22.723], [0.231, 0.187, 17.441], [1.783, 1.392, 20.642], [5.977, 7.623, 18.636], [4.813, 3.245, 20.243], [8.923, 1.299, 20.547], [8.875, 6.588, 20.599], [8.92, 7.851, 24.31], [8.922, 6.602, 22.725], [3.672, 6.554, 24.681], [5.42, 2.599, 24.309], [5.419, 1.35, 22.723], [0.171, 1.304, 24.676], [10.348, 8.927, 18.738], [7.169, 8.996, 24.734], [7.17, 7.942, 12.045], [5.419, 6.598, 22.726], [3.673, 5.582, 21.06], [8.921, 2.599, 24.309], [1.92, 7.852, 24.313], [2.053, 5.561, 19.114], [7.132, 7.907, 20.962], [0.171, 5.189, 23.21], [5.422, 9.321, 22.917], [3.672, 5.188, 23.208], [7.172, 1.303, 24.68], [6.276, 6.179, 17.162], [7.172, 5.186, 23.208], [1.92, 6.602, 22.728], [1.921, 2.599, 24.305], [7.172, 10.437, 23.206], [3.671, 3.745, 24.733], [8.253, 5.515, 13.079], [4.963, 4.087, 14.846], [8.808, 10.272, 19.158], [3.432, 3.714, 17.828], [6.324, 1.96, 18.76], [5.167, 9.6, 16.133], [9.83, 6.389, 16.487], [9.005, 2.251, 18.096], [3.195, 1.44, 16.409], [0.6, 10.409, 12.11], [2.544, 0.437, 18.954], [5.751, 2.784, 15.66], [5.258, 5.354, 18.99], [1.909, 8.502, 19.03], [10.379, 5.166, 17.474], [4.628, 7.701, 12.14], [2.388, 2.78, 16.315], [3.576, 4.254, 19.404], [3.447, 9.505, 18.997], [7.382, 4.064, 12.67], [0.018, 7.87, 17.006], [3.846, 9.258, 17.326], [10.327, 1.735, 17.022], [5.875, 8.134, 15.973], [8.655, 7.756, 18.896], [3.215, 3.735, 15.039], [6.323, 0.113, 16.82]]}, "structure_after_r2SCAN": {"cell_angstrom": [10.5, 10.5, 30.0], "elements": "Si O O O O Si Si O O O Si O Si O O Si Si O Si Si O O O O O O O Si O O Si O O O O O O O Si O Si Si O O Si O Si O O O O Si O O O O Si O O O Si O O Si O O Si O O Si Si Si O O O O Hf O O Hf Hf O O O O O Hf O O O O O Hf O O O Hf O O O O O O Hf O O Hf Hf Hf O O O O O Hf O O Hf Hf Hf O O Hf O O Hf O O O O Hf Hf O O Hf O Hf O Hf Hf O Hf Hf O O Ge O O O V V O O O O O O O O O V V V Ge O O V O O O O", "tags": "111110100100100011010101010011010011110010011010100100100001111001011011112111211211121112121122212211112122121221111112222221212122112222122222111111111111111111111111111", "positions_angstrom": [[8.153, 1.654, 14.087], [9.672, 7.74, 12.978], [2.872, 0.471, 11.786], [8.881, 9.565, 11.035], [5.663, 4.506, 13.074], [1.683, 9.349, 5.988], [9.527, 6.048, 9.557], [3.358, 4.165, 8.584], [4.925, 0.256, 5.746], [9.038, 6.802, 10.85], [9.61, 0.079, 6.173], [5.833, 0.377, 8.213], [3.281, 2.028, 11.587], [0.012, 7.313, 8.865], [5.95, 8.423, 5.417], [5.747, 9.278, 8.483], [8.672, 2.984, 9.932], [2.248, 3.252, 11.983], [7.364, 8.308, 6.261], [5.246, 0.756, 13.338], [2.105, 6.207, 7.832], [0.254, 5.106, 12.524], [8.967, 1.576, 5.995], [8.303, 3.129, 13.493], [4.511, 8.769, 7.537], [5.603, 8.866, 10.006], [7.072, 8.589, 7.844], [4.584, 9.181, 5.943], [9.404, 1.745, 10.765], [4.43, 10.547, 14.562], [1.116, 0.447, 8.294], [4.528, 2.051, 12.644], [8.209, 4.13, 6.685], [3.106, 8.949, 5.265], [0.702, 2.643, 15.466], [2.717, 5.926, 12.358], [7.438, 3.564, 10.894], [5.596, 10.206, 12.18], [8.014, 2.541, 6.917], [8.266, 6.064, 8.585], [8.687, 8.106, 11.732], [0.682, 6.831, 7.46], [0.907, 7.991, 6.382], [8.95, 0.614, 13.187], [5.748, 8.724, 11.607], [1.533, 2.036, 8.279], [9.532, 0.406, 11.704], [8.243, 2.182, 8.489], [1.513, 5.092, 10.23], [2.145, 10.183, 7.3], [6.48, 2.259, 6.509], [1.762, 9.95, 11.234], [10.131, 0.107, 7.73], [10.202, 5.732, 6.804], [6.872, 4.596, 17.407], [7.892, 6.78, 6.092], [8.597, 5.654, 7.036], [3.987, 2.076, 7.319], [8.492, 9.428, 5.853], [9.622, 4.347, 9.725], [1.678, 4.78, 11.839], [3.602, 6.548, 9.979], [8.573, 1.764, 15.658], [5.31, 1.259, 6.95], [0.48, 10.253, 5.294], [3.586, 2.105, 9.996], [3.064, 2.584, 8.517], [1.354, 10.285, 9.718], [2.188, 8.398, 11.364], [2.675, 5.5, 9.152], [3.261, 7.17, 11.458], [9.73, 6.12, 13.306], [0.936, 3.154, 17.773], [10.219, 6.116, 14.849], [1.749, 9.77, 22.81], [7.981, 6.865, 16.334], [6.965, 2.532, 16.88], [5.031, 10.48, 19.313], [8.747, 9.77, 22.808], [5.326, 1.722, 20.47], [1.794, 7.369, 20.447], [3.499, 9.444, 24.623], [3.602, 8.53, 20.327], [2.142, 3.721, 20.058], [0.048, 0.568, 20.922], [1.744, 1.797, 22.608], [0.186, 4.664, 19.23], [10.293, 2.986, 20.301], [0.12, 5.859, 20.939], [5.248, 4.518, 22.808], [6.978, 0.508, 20.941], [8.749, 4.522, 22.812], [5.205, 7.199, 20.43], [5.057, 5.874, 15.538], [3.497, 1.751, 24.563], [-0.003, 7.003, 24.573], [3.499, 10.883, 23.092], [6.782, 5.846, 20.94], [6.998, 7.002, 24.568], [1.749, 4.522, 22.807], [-0.114, 8.258, 20.382], [7.24, 3.024, 20.8], [3.458, 0.964, 21.045], [6.945, 9.563, 19.305], [0.0, 4.192, 24.622], [8.663, 5.26, 19.452], [5.248, 8.298, 24.198], [-0.003, 10.885, 23.093], [6.713, 4.384, 19.448], [6.996, 4.192, 24.624], [6.631, 1.181, 14.002], [-0.003, 9.446, 24.622], [8.746, 1.798, 22.612], [0.111, 0.601, 17.367], [1.608, 1.822, 20.541], [5.837, 8.001, 18.537], [4.649, 3.644, 20.11], [8.747, 1.712, 20.445], [8.694, 7.023, 20.48], [8.747, 8.298, 24.199], [8.749, 7.049, 22.614], [3.499, 7.002, 24.57], [5.247, 3.046, 24.198], [5.245, 1.797, 22.612], [-0.003, 1.752, 24.565], [10.178, 9.34, 18.61], [6.996, 9.443, 24.623], [7.121, 8.055, 12.086], [5.246, 7.045, 22.615], [3.509, 5.999, 20.941], [8.748, 3.047, 24.198], [1.747, 8.299, 24.202], [1.899, 5.98, 18.997], [6.961, 8.349, 20.851], [-0.002, 5.637, 23.099], [5.249, 9.768, 22.806], [3.499, 5.636, 23.097], [6.998, 1.751, 24.569], [6.107, 6.541, 17.023], [6.998, 5.634, 23.097], [1.746, 7.049, 22.618], [1.748, 3.047, 24.194], [6.999, 10.885, 23.095], [3.498, 4.193, 24.622], [8.203, 5.634, 13.053], [4.885, 4.372, 14.69], [8.65, 10.691, 19.045], [3.271, 4.15, 17.696], [6.23, 2.326, 18.668], [5.02, 9.92, 16.116], [9.676, 6.776, 16.385], [8.886, 2.702, 17.954], [3.074, 1.824, 16.383], [0.503, 10.409, 12.096], [2.371, 0.853, 18.868], [5.698, 3.086, 15.507], [5.059, 5.751, 18.861], [1.73, 8.916, 18.93], [10.196, 5.599, 17.438], [4.588, 7.744, 12.138], [2.279, 3.164, 16.217], [3.409, 4.695, 19.274], [3.272, 9.925, 18.953], [7.319, 4.21, 12.56], [-0.169, 8.284, 16.859], [3.697, 9.639, 17.283], [10.217, 2.143, 16.912], [5.692, 8.438, 15.904], [8.49, 8.172, 18.777], [3.14, 4.039, 14.898], [6.212, 0.411, 16.793]]}, "run_times": ["melt and quench of 2 cells with the learned potential PET-MAD, 64 runs (171 atoms): 2,425 to 5,981 s each on 4 vCPUs (AMD EPYC, Intel Xeon).", "r²SCAN relaxation, 128 runs (171 atoms): 120 to 1,253 s each on 16 vCPUs (AMD EPYC, Intel Xeon).", "HSE06 single point, 4 runs (171 atoms): 640 to 1,909 s each on 16 vCPUs (AMD EPYC, Intel Xeon)."]}